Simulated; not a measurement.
{"formula": "Zr2Ni4Al3", "space_group": "Cmce", "property": "Bader charges", "method": {"name": "r²SCAN, with Bader's analysis of the density", "program": "our DFT code", "known_error": "In our tests on over 100 crystals, our DFT code's and VASP's mean charges of an element differed by 0.01 e in the median, and by about 0.3 e at most, in perchlorates, where our DFT code's match a calculation with all the electrons."}, "notes": ["Sites are numbered by element in the order of the structure's list, and are given only where an element's atoms differ by 0.05 e or more.", "A Bader charge is not an oxidation state: in a salt it's usually smaller, and in an alloy it also counts how the atoms share the space.", "Our own script averages the atoms' charges, and gives any maximum of the density on a bond between two like atoms of a non-metal or metalloid to those atoms.", "Electrons between the atoms, as in an electride, count as an atom's unless the density has a maximum there."], "values": {"mean_charges_e": {"Zr": 1.55, "Ni": -1.91, "Al": 1.51}, "charges_of_unlike_sites_e": {"Ni1": -1.6, "Ni2": -2.21, "Al1": 1.59, "Al2": 1.47}, "mean_basin_volumes_Å3": {"Zr": 14.2, "Ni": 19.4, "Al": 7.7}}, "structure": {"cell": {"a": 5.173, "b": 14.478, "c": 6.901}, "sites": [["Zr", "8f", 0, 0.1024, 0.4086], ["Ni", "8e", 0.25, 0.4325, 0.25], ["Ni", "8f", 0, 0.1717, 0.0185], ["Al", "4a", 0, 0, 0], ["Al", "8e", 0.25, 0.2667, 0.25]], "relaxed_in": "r²SCAN", "starting_structure": "a calculated one from the Alexandria database"}, "ground_state": {"method": "r²SCAN", "program": "our DFT code", "energy_above_hull_meV_per_atom": 85, "magnetic_order": "none"}, "run_times": {"this_property": ["Our DFT code, r²SCAN single point with Bader charges (18 atoms, 360 k-points): 39 s on 16 vCPUs (Intel Xeon)."]}}